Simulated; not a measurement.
{"formula": "Zr2FeRu", "space_group": "P4/mmm", "property": "magnetocrystalline anisotropy and orbital moments", "method": {"name": "r²SCAN with spin–orbit coupling, in the projected form, by second variation, summed by tetrahedra", "program": "dft", "known_error": "On 20 ferromagnetic metals in our tests, given their measured structures and orders, it had the measured easy direction for 16 and the anisotropy constant within a factor of two for 10, but another order can reverse its sign. r²SCAN has no unique form for spins that can tilt. On 60 random magnets with small cells, in the DFT code but with smearing, older PAW data and coarser k-meshes, the spin–orbit part in its multicollinear form, which we trust less, differed from the projected form's by a median of 21%, and had the other sign for 6. In the projected form, second variation came within 10% of self-consistent runs for 56 of the 58 of those that had both."}, "notes": ["The anisotropy is for 0 K, and includes the dipolar energy. We haven't tested the orbital moments against measurements.", "The remaining notes are on the crystal's structure and ground state.", "r²SCAN puts the magnetic metals Cr, Fe and Co too low in energy beside many of their compounds, so one that has been made can seem unstable, most of all where that element is among its competing phases.", "r²SCAN can give a metal moments that are too large, or that the real one lacks, and can choose the wrong order."], "values": {"anisotropy_constant_MJ_per_m3": -0.16, "anisotropy_energy_meV_per_magnetic_atom": -0.066, "easy_plane_at_right_angles_to": "c", "direction_is_clear_of_the_k_point_error": true, "orbital_moments_μB": {"spins along c": {"Zr": -0.008, "Fe": 0.025}, "spins along a": {"Zr": -0.01, "Fe": 0.022}}}, "structure": {"cell": {"a": 3.233, "c": 6.415}, "sites": [["Zr", "2g", 0, 0, 0.2443], ["Fe", "1c", 0.5, 0.5, 0], ["Ru", "1d", 0.5, 0.5, 0.5]], "relaxed_in": "r²SCAN", "starting_structure": "a calculated one from the Alexandria database"}, "ground_state": {"method": "r²SCAN", "program": "dft", "energy_above_hull_meV_per_atom": 60, "magnetic_order": "antiferromagnetic"}, "notes_on_the_results": {"notes": ["In the calculated order, spins are parallel out to 4.57 Å, and opposed in all of the Fe–Fe pairs at 6.42 Å and in none at 6.47 Å. The real crystal's pattern can be another.", "Spin–orbit coupling is added to the collinear state by second variation. In r²SCAN the spin moments within atomic spheres are Zr ±0.22, Fe ±1.45 μB.", "The spins lie in the plane at right angles to c. Along c they cost 0.066 meV per magnetic atom more, so K = −0.158 MJ/m³, to within about 0.011 from the k-points and how they are summed.", "In meV per magnetic atom, the energy along a less that along c is made of −0.061 from spin–orbit coupling in second variation with smearing, +0.002 from removing the smearing and −0.006 from the dipolar fields between the atoms (without a sample's shape). Half the change in each element's spin–orbit energy is Zr −0.033, Fe −0.011, Ru −0.015. That splits what two elements cause together equally between them, and would add up to the first part if second order were exact.", "Orbital moments are means over a site's atoms, projected on orthogonalised (Löwdin) atomic orbitals, in second variation, and positive where parallel to the atom's spin.", "The dipolar part is summed over the spin density of the run without spin–orbit coupling. It leaves out each atom's field on itself, taking an atom to be all the points that lie nearest to it. With touching spheres as the atoms, it would be −0.005 meV per magnetic atom, in place of −0.006.", "In its projected form, r²SCAN sees the spin density only along the direction that is being tested, so a tilt of the spins away from that direction has no exchange field.", "The finest k-mesh has 2,304 points. The directions' energies are summed on it by tetrahedra, which have no smearing but converge more slowly with the k-mesh. The density, the spin and orbital moments and the elements' shares have a Gaussian smearing of 0.1 eV. The PAW data and the cutoff, of 561 eV, are the defaults of the DFT code."]}, "run_times": {"this_property": ["r²SCAN single point (8 atoms, 288 k-points, spin-polarised): 54 s on 4 vCPUs (Intel Xeon).", "NumPy and SciPy, dipolar sum over the spin density: 9 s on 4 vCPUs (Intel Xeon).", "r²SCAN single point with force-theorem magnetic anisotropy, continued from the converged state (8 atoms, 288 k-points, 2,304-point k-mesh for the non-self-consistent bands, spin-polarised): 7.2 min on 4 vCPUs (Intel Xeon).", "Together these used 33 vCPU-minutes."]}}